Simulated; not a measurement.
{"formula": "Zr3IrN", "space_group": "Cmcm", "property": "orbital make-up of the electronic states", "method": {"name": "r²SCAN, with Löwdin's projections of the states", "program": "our DFT code", "known_error": "In our tests on 61 crystals, our DFT code and VASP agreed within 0.05 eV on a centre and 1 point on a share nine times in ten, but another choice of orbitals often changes a share by 10 to 60% of itself, and typically moves a centre by 0.1 eV, or by 0.3 for an early metal's d and 0.7 for a metal's p."}, "notes": ["Our DFT code projects the states on free atoms' orbitals, made orthogonal by Löwdin's method, and our own script averages over energy, so counts and shares are approximate.", "A shell's centre is the mean energy of the middle 80% of its filled states, over all its element's atoms, and its marks are the means around their 10% and 90% points. Its count includes its share of the bonds, so a formally empty shell has one too.", "What a shell has below the lowest energy that is counted, as in the 2s bands of N, O and F, is left out, so its count can be short.", "Energies are from the Fermi level, and states are counted down to −12 eV. A shell may have gaps between its marks, so its centre is a mean and needn't be a level. Weight in a distant band can pull a mark far out, and the centre too.", "Densities of states are of both spins, and are converged to about 5%, except beside narrow peaks and in dips. Those at the Fermi level are averaged over about 0.1 eV, so beside a steep edge they take in its tail.", "The rest of the states lies in shells that aren't named, such as most elements' outer s, or in no orbital, as between the atoms. Most metals' empty p shells aren't projected on, so their neighbours' counts and shares take in part of that weight.", "These states are calculated without spin–orbit coupling, which would split Ir 5d."], "values": {"filled_shells": {"Zr 4d": {"electrons_per_atom": 2.8, "centre_eV": -2.51, "lower_mark_eV": -5.2, "upper_mark_eV": -0.4}, "Ir 5d": {"electrons_per_atom": 7.9, "centre_eV": -3.22, "lower_mark_eV": -4.1, "upper_mark_eV": -1.8}, "N 2p": {"electrons_per_atom": 4.1, "centre_eV": -4.76, "lower_mark_eV": -5.8, "upper_mark_eV": -3.0}}, "states_at_the_fermi_level_per_eV_per_atom": 0.5, "mean_states_per_eV_per_atom_in_ranges_from_the_fermi_level": {"−1.5 to 0 eV": 0.66, "−0.3 to 0 eV": 0.52, "0 to 0.3 eV": 0.51, "0 to 1.5 eV": 0.62}, "shares_at_the_fermi_level_percent": {"Zr 4d": 63, "Ir 5d": 22, "N 2p": 2, "the rest": 13}, "states_at_the_fermi_level_per_eV_per_atom_of_its_element": {"Zr 4d": 0.52, "Ir 5d": 0.55, "N 2p": 0.053}}, "structure": {"cell": {"a": 3.302, "b": 11.561, "c": 8.875}, "sites": [["Zr", "4c", 0, 0.0568, 0.25], ["Zr", "8f", 0, 0.3699, 0.0582], ["Ir", "4c", 0, 0.7464, 0.25], ["N", "4a", 0, 0, 0]], "relaxed_in": "r²SCAN", "starting_structure": "a calculated one from the Alexandria database"}, "ground_state": {"method": "r²SCAN", "program": "our DFT code", "energy_above_hull_meV_per_atom": 0, "magnetic_order": "none"}, "notes_on_the_results": {"notes": ["Within 1.5 eV of the Fermi level the density of states, per eV and atom and averaged over about 0.1 eV, is highest (0.86) at −0.75 eV. Within 1.5 eV of the Fermi level it is lowest (0.48) at −0.10 eV."]}, "run_times": {"this_property": ["Our DFT code, r²SCAN single point with density of states (10 atoms, 484 k-points, 3,528-point k-mesh for the density of states): 42 s on 16 vCPUs (AMD EPYC)."]}}